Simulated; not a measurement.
{"formula": "Hf2TiFe2Pd2As4", "space_group": "Pm", "property": "electric field gradients and quadrupole couplings", "method": {"name": "r²SCAN", "program": "dft", "known_error": "In our tests on 74 crystals, none a known magnet or with a U, 83 quadrupole couplings lay typically 10% from the measured ones, but small ones can be far off, and in four salts with nearly degenerate d orbitals Fe's Mössbauer splittings were mostly 1.6 to 3 times too large."}, "notes": ["The gradients are for atoms at rest. Vzz is the tensor's principal value of largest size. A coupling is the size of eQVzz/h, for the isotope's tabulated quadrupole moment Q (Stone, IAEA, INDC(NDS)-0833, 2021). A site's number counts its element's sites in the structure's order.", "Spin–orbit coupling is left out, which can move the gradients at and beside Hf. In our tests it moved some heavy elements' by next to nothing, and Bi's in Bi₂Se₃ by over half.", "The gradients are those of the magnetic state, whose order, uneven filling of the orbitals or slight distortion can give a site a gradient or an asymmetry that the structure's symmetry forbids. Where it makes a site's atoms differ, the largest is given. An NQR line leaves out the hyperfine field of that order, which would split it.", "The remaining notes are on the crystal's structure and ground state.", "r²SCAN puts the magnetic metals Cr, Fe and Co too low in energy beside many of their compounds, so one that has been made can seem unstable, most of all where that element is among its competing phases.", "r²SCAN can give a metal moments that are too large, or that the real one lacks, and can choose the wrong order."], "caution": "Some of these results are doubtful; see the notes after them.", "structure": {"cell": {"a": 6.461, "b": 3.788, "c": 7.548, "beta": 91.54}, "sites": [["Hf", "1a", 0, 0, 0], ["Hf", "1b", 0.0969, 0.5, 0.367], ["Ti", "1a", 0.5038, 0, 0.8646], ["Fe", "1a", 0.9378, 0, 0.6439], ["Fe", "1b", 0.1612, 0.5, 0.7294], ["Pd", "1a", 0.4057, 0, 0.25], ["Pd", "1b", 0.706, 0.5, 0.1202], ["As", "1a", 0.3203, 0, 0.5693], ["As", "1a", 0.7982, 0, 0.336], ["As", "1b", 0.3, 0.5, 0.0357], ["As", "1b", 0.7702, 0.5, 0.7848]], "relaxed_in": "r²SCAN", "starting_structure": "a calculated one from the Open Quantum Materials Database"}, "values": {"sites": {"Hf1": {"Vzz_1e21_V_per_m2": -11.0, "asymmetry": 0.38, "isotope": "177Hf", "quadrupole_coupling_size_MHz": 900, "highest_NQR_line_MHz": 190}, "Hf2": {"Vzz_1e21_V_per_m2": 10.6, "asymmetry": 0.89, "isotope": "177Hf", "quadrupole_coupling_size_MHz": 865, "highest_NQR_line_MHz": 170}, "Ti": {"Vzz_1e21_V_per_m2": -1.92, "asymmetry": 0.06, "isotope": "49Ti", "quadrupole_coupling_size_MHz": 11.4, "highest_NQR_line_MHz": 2.45}, "Fe1": {"Vzz_1e21_V_per_m2": -2.66, "asymmetry": 0.41}, "Fe2": {"Vzz_1e21_V_per_m2": 3.19, "asymmetry": 0.56}, "Pd1": {"Vzz_1e21_V_per_m2": null}, "Pd2": {"Vzz_1e21_V_per_m2": null}, "As1": {"Vzz_1e21_V_per_m2": 11.1, "asymmetry": 0.72, "Vzz_axis": "at 42° to its shortest bond (to Pd)", "isotope": "75As", "quadrupole_coupling_size_MHz": 83.2, "highest_NQR_line_MHz": 45.1}, "As2": {"Vzz_1e21_V_per_m2": -2.23, "asymmetry": 0.51, "Vzz_axis": "along b", "isotope": "75As", "quadrupole_coupling_size_MHz": 16.8, "highest_NQR_line_MHz": 8.73}, "As3": {"Vzz_1e21_V_per_m2": 5.37, "asymmetry": 0.21, "Vzz_axis": "at 13° to its shortest bond (to Fe)", "isotope": "75As", "quadrupole_coupling_size_MHz": 40.4, "highest_NQR_line_MHz": 20.3}, "As4": {"Vzz_1e21_V_per_m2": 10.1, "asymmetry": 0.37, "Vzz_axis": "towards a neighbouring Pd", "isotope": "75As", "quadrupole_coupling_size_MHz": 75.9, "highest_NQR_line_MHz": 38.8}}}, "ground_state": {"method": "r²SCAN", "program": "dft", "energy_above_hull_meV_per_atom": 37, "magnetic_order": "ferromagnetic"}, "notes_on_the_results": {"notes": ["In 10²¹ V/m², Vzz comes out as −2.75 (asymmetry 0.77) at Pd1 and +1.75 (asymmetry 0.07) at Pd2. That isn't given as a value, since it's what is left of large parts that cancel, on which our codes have disagreed.", "By Löwdin's projections, As1's p orbital along the axis of Vzz holds 1.20 electrons, and the two across it 1.32 each on average; As3's p orbital along the axis of Vzz holds 1.30 electrons, and the two across it 1.32 each on average; As4's p orbital along the axis of Vzz holds 1.22 electrons, and the two across it 1.33 each on average. These counts move charge from anions to cations, so they compare only between sites with like neighbours, and to about 0.03 electron. In our tests an imbalance of under 0.2 electron followed the gradient poorly.", "At Hf1, Hf2, Ti, Fe1 and Fe2, a coarser mesh of k-points may change the gradient by up to a quarter, or by 0.04 × 10²¹ V/m² where it is small.", "Where the asymmetry is near 1, Vzz's sign and axis say little."]}, "run_times": {"this_property": ["r²SCAN single point with electric field gradients, 2 runs (11 atoms, spin-polarised): 1.8 min (480 k-points) and 8.9 min (1,008 k-points) on 16 vCPUs.", "r²SCAN single point (11 atoms, 480 k-points, spin-polarised): 2.2 min on 16 vCPUs (AMD EPYC).", "Together these used 3.4 vCPU-hours."]}}